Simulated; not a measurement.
{"formula": "PtSbS", "space_group": "P2_13", "property": "surface energy and work function", "of": {"face": "(1 1 0)", "termination": "S, with Pt2SbS at 0.97 Å beneath it as cut"}, "method": {"name": "r²SCAN on a slab", "program": "dft", "known_error": "In our r²SCAN tests, work functions were 0.2 eV too low on average and up to 0.7 (37 faces of 16 crystals), and five elements' mean surface energies within 21% of measurement; compounds' are untested."}, "notes": ["The surface stress is rough: in our test on one face of a metal, it went from 0.8 to 1.9 N/m with the mesh and the thickness.", "The cut breaks 10.9 Pt–S (2.58 Å) and 3.6 Pt–Sb (2.64 Å) bonds per nm², for the two new faces together.", "The slab is bare and stoichiometric. A learned potential (PET-OMat) chose its cut and starting positions, from which r²SCAN relaxed it. A reconstruction may have been missed, and no other thickness was tried.", "The values leave out spin–orbit coupling."], "structure": {"cell": {"a": 6.244}, "sites": [["Pt", "4a", 0.2572, 0.2572, 0.2572], ["Sb", "4a", 0.6285, 0.6285, 0.6285], ["S", "4a", 0.8619, 0.8619, 0.8619]], "relaxed_in": "r²SCAN", "starting_structure": "a calculated one from the Materials Project", "slab": {"atoms": 36, "thickness_A": 13.2, "surface_cell": {"a": 6.24, "b": 8.83, "gamma": 90.0}}}, "values": {"surface_energy_J_per_m2": 0.65, "work_function_eV": 5.16, "tensile_surface_stress_averaged_over_directions_N_per_m": 1.0, "outer_atoms_move_out_from_slab_middle_A": {"S": -0.06}}, "ground_state": {"method": "r²SCAN", "program": "dft", "energy_above_hull_meV_per_atom": 29, "magnetic_order": "none"}, "run_times": {"this_property": ["The learned potential PET-OMat, first guess at the structure, which DFT may not use (12 atoms): 11 s on 4 vCPUs (AMD EPYC).", "The learned potential PET-OMat, screening and relaxations of candidate slabs, 3 runs (at most 112 atoms): from 77 s (1 face) to 3.5 min (8 faces) on 16 vCPUs (AMD EPYC), summing to 6.3 min.", "r²SCAN relaxation in a fixed cell, 3 runs (cell with vacuum): from 44 s (24 atoms, 36 k-points, 6 steps) to 1.9 min (48 atoms, 18 k-points, 7 steps) on 16 vCPUs (AMD EPYC), summing to 4.0 min.", "r²SCAN single point, 6 runs: from 25 s (12 atoms, 891 k-points) to 86 s (48 atoms, 36 k-points, cell with vacuum) on 16 vCPUs (AMD EPYC), summing to 5.0 min.", "r²SCAN single point with band energies, 2 runs (cell with vacuum): 54 s (24 atoms, 81 k-points, bands at 16 k-points) and 2.0 min (48 atoms, 36 k-points, bands at 14 k-points) on 16 vCPUs (AMD EPYC).", "Together these used 4.9 vCPU-hours.", "These runs were for 3 cuts of its faces together."]}}